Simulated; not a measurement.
{"formula": "Cs3Au3As2", "space_group": "R-3m", "property": "relaxed structure and formation energy", "method": {"name": "r²SCAN+rVV10", "program": "our DFT code"}, "notes": ["A learned potential took the relaxation's first steps, and DFT finished it. No distortion of lower symmetry was looked for, except any that an order of spins or orbitals brings, so the crystal may be unstable against one.", "The values with spin–orbit coupling rest on a further run, with no atom moved. All the others leave it out. In our tests on six compounds, our DFT code and VASP differed by 0.01 eV per atom on average in the coupling's effect on the formation energy.", "The hull is built from a list of measured and predicted phases of these elements, in the same method. Most of those were relaxed by a learned potential and then loosely by DFT, which in a few left the potential's cell as it was.", "In our tests the cohesive energies of 22 transition metals missed by 0.4 eV per atom on average, and a compound carries its elements' errors in proportion.", "A label such as Cs1 counts that element's sites, in the structure's order.", "The formation energy is relative to bcc Cs, fcc Au and grey As.", "Our list of phases has no other structure of this formula, so none was compared.", "The gap in r²SCAN+rVV10 is typically 20 to 30% too narrow, by our tests.", "With spin–orbit coupling a gap in r²SCAN+rVV10 is usually too narrow, so it needn't be nearer the real one than the gap without."], "structure": {"cell": {"a": 6.515, "c": 21.094}, "sites": [["Cs", "3a", 0, 0, 0], ["Cs", "6c", 0, 0, 0.413], ["Au", "9d", 0.5, 0, 0.5], ["As", "6c", 0, 0, 0.2443]], "relaxed_in": "r²SCAN+rVV10", "before_relaxation": {"source": "a calculated one, made by putting other elements into a structure from the Materials Project or the Crystallography Open Database and relaxing it with the learned potential PET-OMat", "space_group": "R-3m", "cell": {"a": 6.897, "c": 20.985}, "sites": [["Cs", "3a", 0, 0, 0], ["Cs", "6c", 0, 0, 0.4112], ["Au", "9d", 0.5, 0, 0.5], ["As", "6c", 0, 0, 0.2395]]}}, "values": {"formation_energy_eV_per_atom": -0.592, "energy_above_hull_meV_per_atom": 0, "cohesive_energy_eV_per_atom": 3.08, "band_gap_eV": 1.54, "gap_is_direct": false, "least_direct_gap_eV": 1.63, "density_g_per_cm3": 7.32, "volume_Å3_per_atom": 32.31, "magnetic_order": "none", "formation_energy_with_spin_orbit_eV_per_atom": -0.582, "band_gap_with_spin_orbit_eV": 1.43, "least_direct_gap_with_spin_orbit_eV": 1.59, "dimensions_of_bonding": 3, "is_polar": false, "nearest_neighbours_Å": {"Au–As": 2.49, "Cs–As": 3.56, "Cs–Au": 3.74}, "neighbours": {"Cs1": "6 Au at 3.99 Å, 6 Cs at 4.12 Å and 6 As at 4.20 Å [CsAs₆ octahedron, angles 78 to 102°]", "Cs2": "4 As (1 at 3.56 and 3 at 3.77 Å), 4 Cs (1 at 3.67 and 3 at 4.12 Å) and 6 Au at 3.74 Å", "Au": "2 As at 2.49 Å (180° apart), 4 Au at 3.26 Å and 6 Cs (4 at 3.74 and 2 at 3.99 Å)", "As": "3 Au at 2.49 Å and 7 Cs (1 at 3.56, 3 at 3.77 and 3 at 4.20 Å)"}, "lowest_mixture_of_other_formulas": [{"formula": "CsAuAs", "space_group": "Cmce", "share_of_atoms": 0.536, "formation_energy_eV_per_atom": -0.577, "structure_is_by_analogy": true}, {"formula": "Cs2AuAs", "space_group": "Cmcm", "share_of_atoms": 0.286, "formation_energy_eV_per_atom": -0.623, "structure_is_by_analogy": true}, {"formula": "Cs3Au7", "space_group": "Cmmm", "share_of_atoms": 0.179, "formation_energy_eV_per_atom": -0.276, "structure_is_by_analogy": true}], "energy_above_that_mixture_meV_per_atom": -56}, "notes_on_the_results": {"notes": ["The relaxed crystal is itself among the listed phases, one from OQMD.", "No moments survive from a start with parallel spins.", "The band gap is indirect, from the zone-boundary point k = (0, 0.5, 1) to the zone-boundary point k = (0, 0, 1.5). The least direct gap lies at the zone-boundary point k = (0, 0.5, 1). Here k is in the reciprocal axes of the conventional cell."], "on_the_method": {"known_error": "On compounds with a large volume per atom in our tests, it missed measured formation enthalpies by 0.06 eV per atom and volumes by 1.7% on average. Its competing phases and elements may have used any of our builds. Put on one zero, their energies agreed within 0.13 meV per atom in nine of ten, but about one magnetic run in fifty ended in another state."}}, "run_times": {"relaxation_and_ground_state": ["Our DFT code, r²SCAN+rVV10 single point, 3 runs (8 atoms): from 8 s (25 k-points) to 14 s (196 k-points) on 4 vCPUs (Intel Xeon), summing to 36 s.", "Our DFT code, r²SCAN+rVV10 relaxation (8 atoms, 50 k-points, 6 steps): 24 s on 4 vCPUs (Intel Xeon).", "Our DFT code, r²SCAN+rVV10 single point with band energies, 2 runs (8 atoms, 50 k-points): 12 s (bands at 9 k-points) and 15 s (bands at 29 k-points) on 4 vCPUs (Intel Xeon).", "Our DFT code, r²SCAN+rVV10+SOC single point with band energies, 2 runs (8 atoms, 25 k-points): 6 s (bands at 9 k-points) and 10 s (with a search for the band edges over many further k-points) on 16 vCPUs.", "Together these used 10 vCPU-minutes."]}}